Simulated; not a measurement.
{"material": "amorphous SiO₂/largely crystalline HfO₂ with an oxide layer of 75% Pa and 25% Nb", "family": "dipole layers between amorphous silica and largely crystalline hafnia", "design": {"dopant": "Nb", "codopant": "Pa", "share": 75}, "added_cations_1e14_per_cm2": {"Nb": 1.81, "Pa": 5.44}, "method": "Learned potentials made this structure. NEP89 quenched the two films, and PET-MAD relaxed them, and then, with every mass set to 25 u, melted the middle of the stack at 5000 K, held it at 3200 K for 4.5 ps, cooled it to 1400 K in 9 ps and then to 100 K, and relaxed it. r²SCAN at 500 eV (PAW, Γ point, dipole correction) then relaxed it for up to 12 steps, towards 0.12 eV/Å. Atoms tagged 0 stayed where the potentials put them, and those tagged 2 moved as one body. The undoped stacks' and crystalline oxides' values were calculated beforehand in the DFT code, with the same PAW files. A threshold shift is the vacuum step of a blank, which is the same stack with a layer of HfO₂, less this stack's.", "check_against_measurements": "This method missed its check: for six elements, differences between mean shifts were 0.32 V off, where 0.25 was allowed and predicting no change gives 0.44. That supports a large change's direction, and not its size. The other quantities are unchecked. No measured shift was compared for Nb. No measured shift was compared for Pa.", "limits": "There is no silicon channel, gate metal or fixed charge, and the layer was put at the interface by hand. The potentials have no explicit long-range electrostatics. PET-MAD's energies favour large dipoles more than r²SCAN's do, so it probably exaggerates differences between layers. The slab's free faces can set its gap. The melt's height is fixed by an assumed volume for each oxide, which the added thickness mostly repeats.", "note": "This is one small glass. Its step scatters from glass to glass by 0.6 to 1.2 V, depending on the layer, so only the mean of many is a prediction. A state's shares are as the DFT code divides it among the atoms, and another division would give other shares.", "zero_of_the_shifts": "The blank only adds HfO₂ to HfO₂, which should shift nothing, yet its vacuum step lies 0.26 ± 0.05 V from that of the stack with no layer, for an unknown cause. So the zero of these shifts is unsure by about that much, and those from the blank were mostly more negative than the measured ones. This layer's mean shift is negative from the blank and positive from the stack with no layer, so the calculation doesn't show which way it moves a threshold.", "threshold_shift_of_all_cells_V": {"mean": -0.155, "standard_error": 0.06, "cells": 128, "mean_from_the_stack_with_no_layer": 0.11}, "r2SCAN": {"vacuum_step_hafnia_less_silica_eV": -1.108, "slab_gap_eV": 2.977, "highest_filled_state_shares": {"Si": 0.0, "O": 0.95, "Hf": 0.04, "Pa": 0.0, "Nb": 0.0}, "lowest_empty_state_shares": {"Si": 0.0, "O": 0.08, "Hf": 0.0, "Pa": 0.91, "Nb": 0.0}, "threshold_shift_V": -0.497, "largest_force_left_eV_per_angstrom": 0.079, "dopants": {"Nb": {"effective_coordination_number": 4.77, "oxygen_bond_angstrom": 1.945, "share_of_its_oxygens_on_Si": 0.6, "share_of_its_oxygens_on_Hf": 0.1}, "Pa": {"effective_coordination_number": 5.04, "oxygen_bond_angstrom": 2.151, "share_of_its_oxygens_on_Si": 0.32, "share_of_its_oxygens_on_Hf": 0.54}}, "Si_O_Si_bridges": 40, "oxygens_on_one_Si": 16, "O_O_bonds": 0}, "structure_from_the_learned_potentials": {"cell_angstrom": [10.5, 10.5, 30.0], "elements": "Si Si O O Si O O Si O Si Si Si O O O O Si Si O O O O Si O O O O O Si O Si O O O O O Si O Si O Si O O O O O O O O O Si O Si Si Si Si O Si O O O O O Si Si O O O O O O Si O Hf O Hf O O O O O O O O O Hf O Hf Hf O O O O O O Hf Hf O Hf Hf O O O O O O Hf Hf O Hf Hf Hf O O Hf O Hf O O Hf O Hf O O Hf Hf O Hf O O O O O O Hf O O O O Hf O Hf O O O O Pa O Nb O Nb O O Pa O O O Pa O O O O O O Pa Pa Pa O O O O O", "tags": "0110000100011010001011010101101001010110101110000001011100011110110101012221211111212112122112121111211222211121222122222222121122211122112211111111111111111111111111111111", "positions_angstrom": [[4.136, 7.156, 6.412], [6.372, 5.285, 14.123], [8.162, 4.467, 11.114], [8.192, 3.64, 8.73], [0.783, 10.255, 6.064], [3.46, 0.611, 9.096], [5.888, 6.121, 8.631], [1.221, 8.111, 12.919], [10.328, 5.417, 8.009], [1.398, 2.364, 6.558], [1.23, 7.497, 5.983], [8.725, 5.449, 12.264], [0.406, 8.763, 11.669], [1.045, 3.868, 6.134], [2.669, 2.648, 10.356], [9.166, 0.664, 8.929], [3.33, 0.616, 7.489], [4.938, 7.411, 9.027], [5.727, 0.064, 11.856], [4.761, 0.127, 6.949], [3.337, 0.467, 17.752], [4.01, 1.98, 13.224], [5.347, 4.935, 7.608], [2.247, 9.164, 13.573], [4.253, 4.158, 8.518], [8.524, 8.495, 15.464], [7.31, 9.97, 7.165], [2.165, 6.919, 12.305], [9.483, 8.285, 11.028], [4.71, 5.647, 6.293], [8.4, 3.152, 10.257], [0.608, 2.029, 7.939], [0.932, 1.259, 5.428], [1.005, 0.683, 10.174], [3.703, 7.352, 7.971], [3.229, 4.995, 10.905], [5.804, 9.42, 7.233], [5.093, 3.229, 11.037], [2.717, 6.519, 10.846], [8.168, 1.87, 6.784], [10.458, 1.537, 9.323], [9.794, 10.191, 6.66], [7.647, 1.843, 10.77], [5.85, 6.591, 14.894], [9.649, 1.617, 12.948], [0.265, 6.257, 5.54], [1.03, 7.616, 7.612], [5.348, 8.243, 6.165], [2.071, 10.156, 7.082], [5.714, 8.797, 8.737], [7.937, 3.423, 7.157], [10.038, 2.778, 10.319], [8.584, 0.428, 7.407], [2.585, 1.003, 10.361], [3.873, 3.761, 10.105], [10.025, 7.827, 15.531], [6.418, 3.913, 6.98], [10.377, 4.962, 6.447], [2.784, 7.264, 5.555], [4.085, 7.351, 10.421], [9.247, 6.825, 11.667], [1.429, 6.486, 9.859], [5.16, 4.433, 13.438], [0.256, 6.779, 8.778], [5.185, 2.982, 12.672], [8.382, 9.426, 11.369], [2.973, 2.084, 6.859], [9.674, 7.813, 9.438], [0.846, 8.879, 5.213], [0.164, 7.592, 14.034], [8.918, 4.305, 6.202], [9.797, 1.973, 17.382], [3.624, 0.384, 24.723], [10.244, 7.382, 23.26], [6.11, 2.132, 22.959], [8.659, 5.55, 20.694], [6.108, 5.631, 22.967], [9.895, 5.836, 19.032], [4.252, 8.43, 16.409], [4.686, 3.896, 21.154], [9.923, 4.626, 13.011], [1.938, 9.064, 18.838], [0.859, 9.13, 22.967], [1.96, 5.902, 19.062], [0.857, 5.633, 22.973], [0.686, 7.453, 19.507], [7.309, 5.525, 19.165], [2.331, 2.133, 24.351], [2.594, 9.359, 16.767], [8.873, 3.881, 24.728], [8.834, 2.137, 22.764], [7.422, 0.341, 20.96], [10.003, 0.426, 21.113], [3.586, 2.139, 22.767], [2.883, 0.361, 15.251], [10.244, 3.882, 23.256], [3.158, 2.236, 20.656], [7.366, 0.206, 14.126], [0.871, 4.192, 19.154], [8.469, 2.019, 20.655], [6.109, 9.131, 22.964], [9.935, 9.094, 19.233], [9.985, 3.87, 20.879], [3.585, 9.13, 22.771], [3.622, 3.882, 24.726], [8.831, 5.631, 22.771], [2.33, 5.631, 24.356], [3.348, 9.119, 20.654], [4.779, 5.642, 19.177], [8.506, 9.146, 20.666], [2.33, 9.13, 24.355], [0.702, 0.301, 19.396], [8.873, 0.384, 24.718], [8.871, 7.382, 24.73], [7.579, 9.13, 24.352], [2.161, 7.496, 20.944], [10.247, 0.382, 23.251], [6.432, 3.881, 24.777], [3.581, 5.631, 22.77], [7.581, 2.133, 24.348], [3.621, 7.381, 24.724], [4.997, 0.382, 23.253], [6.434, 0.384, 24.777], [1.181, 3.88, 24.783], [3.372, 5.733, 20.631], [7.579, 5.63, 24.354], [6.607, 2.343, 13.119], [5.924, 3.875, 19.47], [1.184, 0.383, 24.778], [1.181, 7.384, 24.787], [6.431, 7.382, 24.78], [2.206, 4.062, 20.789], [4.698, 0.389, 20.992], [2.196, 0.299, 20.808], [4.993, 3.882, 23.252], [8.833, 9.128, 22.769], [7.473, 7.351, 20.849], [9.887, 3.587, 17.662], [0.859, 2.134, 22.964], [4.994, 7.38, 23.254], [7.425, 3.805, 20.912], [6.076, 7.316, 19.366], [9.992, 7.316, 21.155], [9.398, 1.386, 18.866], [7.14, 9.144, 19.088], [7.436, 5.892, 13.087], [6.781, 1.897, 15.454], [6.679, 3.839, 17.442], [3.666, 10.489, 13.453], [9.639, 6.343, 16.183], [7.377, 0.478, 12.194], [4.397, 2.426, 19.061], [8.77, 1.82, 16.158], [2.752, 2.21, 16.564], [4.858, 2.418, 15.853], [1.486, 2.203, 19.39], [0.675, 1.104, 17.165], [6.309, 8.535, 15.723], [6.952, 2.049, 19.162], [6.302, 0.108, 16.8], [4.743, 7.394, 21.122], [2.994, 0.183, 11.637], [7.304, 4.311, 15.07], [2.13, 3.852, 17.438], [5.754, 0.328, 19.019], [0.564, 2.851, 12.88], [8.12, 5.206, 17.033], [1.448, 2.827, 14.633], [5.022, 9.486, 14.068], [4.64, 8.908, 19.094], [6.802, 7.134, 17.342], [0.751, 8.497, 16.389]]}, "structure_after_r2SCAN": {"cell_angstrom": [10.5, 10.5, 30.0], "elements": "Si Si O O Si O O Si O Si Si Si O O O O Si Si O O O O Si O O O O O Si O Si O O O O O Si O Si O Si O O O O O O O O O Si O Si Si Si Si O Si O O O O O Si Si O O O O O O Si O Hf O Hf O O O O O O O O O Hf O Hf Hf O O O O O O Hf Hf O Hf Hf O O O O O O Hf Hf O Hf Hf Hf O O Hf O Hf O O Hf O Hf O O Hf Hf O Hf O O O O O O Hf O O O O Hf O Hf O O O O Pa O Nb O Nb O O Pa O O O Pa O O O O O O Pa Pa Pa O O O O O", "tags": "0110000100011010001011010101101001010110101110000001011100011110110101012221211111212112122112121111211222211121222122222222121122211122112211111111111111111111111111111111", "positions_angstrom": [[4.136, 7.156, 6.412], [6.554, 5.411, 14.077], [8.308, 4.594, 11.004], [8.192, 3.64, 8.73], [0.783, 10.255, 6.064], [3.46, 0.611, 9.096], [5.888, 6.121, 8.631], [1.422, 8.227, 12.872], [10.328, 5.417, 8.009], [1.398, 2.364, 6.558], [1.23, 7.497, 5.983], [8.912, 5.475, 12.211], [0.565, 8.884, 11.645], [1.045, 3.868, 6.134], [2.698, 2.701, 10.305], [9.166, 0.664, 8.929], [3.33, 0.616, 7.489], [4.938, 7.411, 9.027], [5.782, 0.188, 12.019], [4.761, 0.127, 6.949], [3.556, 0.499, 17.705], [4.21, 2.069, 13.31], [5.347, 4.935, 7.608], [2.566, 9.185, 13.483], [4.253, 4.158, 8.518], [8.822, 8.639, 15.513], [7.31, 9.97, 7.165], [2.228, 6.942, 12.28], [9.627, 8.337, 11.076], [4.71, 5.647, 6.293], [8.455, 3.204, 10.252], [0.608, 2.029, 7.939], [0.932, 1.259, 5.428], [1.033, 0.714, 10.178], [3.703, 7.352, 7.971], [3.282, 5.019, 10.912], [5.804, 9.42, 7.233], [5.149, 3.274, 11.06], [2.741, 6.525, 10.821], [8.168, 1.87, 6.784], [10.464, 1.533, 9.318], [9.794, 10.191, 6.66], [7.686, 1.915, 10.801], [6.104, 6.772, 14.796], [9.6, 1.56, 12.834], [0.265, 6.257, 5.54], [1.03, 7.616, 7.612], [5.348, 8.243, 6.165], [2.071, 10.156, 7.082], [5.714, 8.797, 8.737], [7.937, 3.423, 7.157], [10.075, 2.788, 10.299], [8.584, 0.428, 7.407], [2.609, 1.068, 10.35], [3.919, 3.789, 10.116], [10.298, 7.935, 15.526], [6.418, 3.913, 6.98], [10.377, 4.962, 6.447], [2.784, 7.264, 5.555], [4.095, 7.383, 10.417], [9.521, 6.872, 11.755], [1.453, 6.467, 9.839], [5.328, 4.554, 13.42], [0.256, 6.779, 8.778], [5.334, 3.08, 12.696], [8.495, 9.458, 11.455], [2.973, 2.084, 6.859], [9.715, 7.833, 9.482], [0.846, 8.879, 5.213], [0.384, 7.783, 14.02], [8.918, 4.305, 6.202], [10.102, 2.034, 17.3], [3.988, 0.428, 24.625], [10.608, 7.425, 23.162], [6.474, 2.176, 22.862], [9.021, 5.601, 20.598], [6.471, 5.675, 22.869], [10.249, 5.881, 18.925], [4.583, 8.468, 16.468], [5.042, 3.921, 21.045], [10.042, 4.533, 12.923], [2.317, 9.08, 18.77], [1.222, 9.174, 22.869], [2.331, 5.955, 18.964], [1.22, 5.676, 22.875], [1.057, 7.496, 19.412], [7.659, 5.565, 19.06], [2.695, 2.176, 24.254], [2.909, 9.371, 16.694], [9.236, 3.924, 24.63], [9.197, 2.181, 22.666], [7.772, 0.37, 20.825], [10.364, 0.482, 21.007], [3.95, 2.183, 22.67], [3.186, 0.393, 15.214], [10.607, 3.926, 23.159], [3.531, 2.273, 20.551], [7.512, 0.278, 14.15], [1.241, 4.248, 19.024], [8.851, 2.095, 20.583], [6.472, 9.175, 22.866], [10.316, 9.147, 19.141], [10.335, 3.885, 20.754], [3.948, 9.174, 22.673], [3.986, 3.925, 24.628], [9.194, 5.674, 22.673], [2.694, 5.674, 24.258], [3.694, 9.163, 20.576], [5.146, 5.681, 19.086], [8.888, 9.181, 20.561], [2.693, 9.174, 24.257], [1.07, 0.355, 19.286], [9.236, 0.428, 24.62], [9.235, 7.425, 24.632], [7.943, 9.174, 24.254], [2.517, 7.532, 20.863], [10.611, 0.426, 23.153], [6.795, 3.924, 24.68], [3.945, 5.674, 22.672], [7.944, 2.176, 24.25], [3.985, 7.424, 24.627], [5.36, 0.426, 23.155], [6.797, 0.427, 24.68], [1.545, 3.924, 24.686], [3.73, 5.777, 20.536], [7.942, 5.674, 24.257], [6.777, 2.461, 13.157], [6.295, 3.921, 19.391], [1.548, 0.426, 24.68], [1.545, 7.427, 24.689], [6.794, 7.426, 24.682], [2.563, 4.097, 20.663], [5.034, 0.456, 20.921], [2.541, 0.357, 20.701], [5.357, 3.925, 23.154], [9.197, 9.172, 22.672], [7.834, 7.388, 20.738], [10.214, 3.645, 17.568], [1.223, 2.177, 22.866], [5.357, 7.423, 23.156], [7.783, 3.887, 20.85], [6.431, 7.375, 19.265], [10.35, 7.363, 21.05], [9.758, 1.445, 18.79], [7.534, 9.175, 18.969], [7.603, 5.93, 12.99], [7.023, 2.054, 15.472], [7.13, 3.787, 17.382], [3.962, 10.557, 13.411], [9.928, 6.408, 16.075], [7.515, 0.554, 12.247], [4.777, 2.437, 18.953], [9.03, 1.896, 16.108], [3.047, 2.224, 16.597], [5.124, 2.544, 15.886], [1.905, 2.256, 19.2], [0.968, 1.158, 17.055], [6.598, 8.658, 15.676], [7.333, 2.114, 19.149], [6.578, 0.25, 16.767], [5.102, 7.428, 21.017], [3.006, 0.428, 11.723], [7.476, 4.466, 15.059], [2.425, 3.944, 17.277], [6.182, 0.38, 19.022], [0.63, 2.7, 12.846], [8.461, 5.286, 16.987], [1.513, 2.712, 14.551], [5.241, 9.459, 14.112], [5.044, 9.009, 19.07], [7.123, 7.15, 17.229], [1.042, 8.521, 16.409]]}, "run_times": ["melt and quench of 2 cells with the learned potential PET-MAD, 64 runs (172 atoms): 2,257 to 5,533 s each on 4 vCPUs (AMD EPYC, Intel Xeon).", "r²SCAN relaxation, 128 runs (172 atoms): 308 to 2,374 s each on 16 vCPUs (AMD EPYC, Intel Xeon).", "HSE06 single point, 4 runs (172 atoms): 555 to 691 s each on 16 vCPUs (AMD EPYC)."]}